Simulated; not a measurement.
{"formula": "CaFe2P2", "space_group": "I4/mmm", "property": "orbital make-up of the electronic states", "method": {"name": "r²SCAN, with Löwdin's projections of the states", "program": "our DFT code", "known_error": "In our tests on 61 crystals, our DFT code and VASP agreed within 0.05 eV on a centre and 1 point on a share nine times in ten, but another choice of orbitals often changes a share by 10 to 60% of itself, and typically moves a centre by 0.1 eV, or by 0.3 for an early metal's d and 0.7 for a metal's p."}, "notes": ["Our DFT code projects the states on free atoms' orbitals, made orthogonal by Löwdin's method, and our own script averages over energy, so counts and shares are approximate.", "A shell's centre is the mean energy of the middle 80% of its filled states, over all its element's atoms, and its marks are the means around their 10% and 90% points. Its count includes its share of the bonds, so a formally empty shell has one too.", "Energies are from the Fermi level, and states are counted down to −12 eV, or −17 for P 3p. A shell may have gaps between its marks, so its centre is a mean and needn't be a level. Weight in a distant band can pull a mark far out, and the centre too.", "Densities of states are of both spins, and are converged to about 5%, except beside narrow peaks and in dips. Those at the Fermi level are averaged over about 0.1 eV, so beside a steep edge they take in its tail.", "The rest of the states lies in shells that aren't named, such as most elements' outer s, or in no orbital, as between the atoms. Most metals' empty p shells aren't projected on, so their neighbours' counts and shares take in part of that weight.", "The empty d shell of Ca is projected on for the shares, and not for the counts.", "The d shell of Ca is wide enough to take in part of the neighbours' states, so its weight at the Fermi level can be too high.", "The remaining notes are on the crystal's structure and ground state.", "In square sheets of Fe in tetrahedra, r²SCAN gives moments that are too large, and often a gap. Real crystals with such sheets are mostly metals, with smaller moments or, as in FeSe and LiFeAs, no magnetic order.", "r²SCAN can give a metal moments that are too large, or that the real one lacks, and can choose the wrong order."], "caution": "The crystal's structure or ground state is in some doubt; see the notes after the results.", "values": {"filled_shells": {"Fe 3d": {"electrons_per_atom": 6.9, "centre_eV": -2.62, "lower_mark_eV": -5.0, "upper_mark_eV": -0.6}, "P 3p": {"electrons_per_atom": 4.1, "centre_eV": -4.15, "lower_mark_eV": -6.0, "upper_mark_eV": -1.3}}, "states_at_the_fermi_level_per_eV_per_atom": 0.11, "mean_states_per_eV_per_atom_in_ranges_from_the_fermi_level": {"−1.5 to 0 eV": 0.78, "−0.3 to 0 eV": 0.31, "0 to 0.3 eV": 0.14, "0 to 1.5 eV": 0.64}, "shares_at_the_fermi_level_percent": {"Fe 3d": 70, "P 3p": 13, "Ca 3d": 7, "the rest": 10}, "states_at_the_fermi_level_per_eV_per_atom_of_its_element": {"Ca 3d": 0.04, "Fe 3d": 0.2, "P 3p": 0.036}}, "structure": {"cell": {"a": 3.791, "c": 11.154}, "sites": [["Ca", "2a", 0, 0, 0], ["Fe", "4d", 0, 0.5, 0.25], ["P", "4e", 0, 0, 0.3602]], "relaxed_in": "r²SCAN", "starting_structure": "a measured one from the Crystallography Open Database"}, "ground_state": {"method": "r²SCAN", "program": "our DFT code", "energy_above_hull_meV_per_atom": 0, "magnetic_order": "antiferromagnetic"}, "notes_on_the_results": {"notes": ["Within 1.5 eV of the Fermi level the density of states, per eV and atom and averaged over about 0.1 eV, is highest (1.22) at −1.00 eV. It stays above half of that from −1.53 to −0.33 eV. Within 1.5 eV of the Fermi level it is lowest (0.091) at +0.05 eV.", "The remaining notes are on the crystal's structure and ground state.", "Its volume ends 8% larger and its cell's c ends 12% longer than in the measured structure from which it began, which is beyond the usual error.", "In its magnetic order, a distortion strains the crystal by up to 1.3%, which is averaged out in the structure that is given."]}, "run_times": {"this_property": ["Our DFT code, r²SCAN single point with density of states, 2 runs (10 atoms, 7×7×7 k-mesh, 2,548-point k-mesh for the density of states, spin-polarised): 46 to 51 s each on 16 vCPUs (AMD EPYC).", "Of these, the runs added for the analysis of the shells used 12 vCPU-minutes.", "Of these, the runs added for the analysis of the Fermi level used 14 vCPU-minutes."]}}